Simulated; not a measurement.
{"subject": "InAs with Cl on 6.25% of the As sites (1.1×10²¹ cm⁻³)", "series": ["Dopants on 6.25% of the As sites of InAs (1.1×10²¹ cm⁻³)", "Cl on As in InAs"], "host": {"name": "InAs", "space_group": "F-43m", "conventional_vectors_ang": {"a": [6.082, 0.0, 0.0], "b": [0.0, 6.082, 0.0], "c": [0.0, 0.0, 6.082]}, "about": "Its lattice was relaxed beforehand in our DFT code, with r²SCAN+rVV10.", "conduction_edge_at": "Γ", "valence_edge_at": "Γ"}, "cell": {"about": "One neutral dopant in a periodic cell with the undoped lattice, so the dopants form an ordered array, all of them substitutional, with no pairs, clusters or compensating defects. It doesn't show whether so much can be dissolved, or how much of it would be active in a real sample. In particular, one neutral dopant can't form a negative DX centre by taking another's electron.", "formula": "In16As15Cl", "nearest_dopants_apart_ang": 10.5, "vectors_ang": [[-6.082, 6.082, 6.082], [6.082, -6.082, 6.082], [6.082, 6.082, -6.082]]}, "structure": {"method": "r²SCAN in VASP 6.6.1 (our patched build), on a k-mesh of 3×3×3, through Γ, with our own optimiser. PBEsol first relaxed 6 starts with no symmetry in a cell of 64 atoms: the dopant on its site, with its neighbours moved out or in, with a bond broken in either of two ways, and shaken. r²SCAN then relaxed the lowest few there, each with the symmetry that it nearly had, and the best once more with no symmetry and a bond stretched. That search was repeated in a cell of 32 atoms, where free electrons cost more, and its best form, if new, was tried too. The lowest, and up to five others that might be lower at this concentration, were then relaxed in this cell. A form with less symmetry is taken only if it's lower by about 0.03 eV. In r²SCAN, a dopant whose valence differs from the replaced atom's began with a moment, and unless one is given lost it, or was lower without it. A hybrid's own relaxation, which wasn't run, might trap a carrier that this leaves free. This form came from a start that we added for this case, in this cell. ", "known_error": "The search can miss a lower form for a dopant with two or more spare electrons. ", "site": "As site, beside 4 In", "point_group": "mm2", "keeps_the_site's_symmetry": false, "dopant's_move_ang": 1.11, "bonds_ang": ["In 2.588", "In 2.588", "In 3.191", "In 3.191"], "the_replaced_atom's_bonds_ang": ["In 2.634", "In 2.634", "In 2.634", "In 2.634"], "atoms_near_the_dopant_ang": ["Cl 0.000 0.000 0.000", "In -0.823 1.735 1.735", "In -0.823 -1.735 -1.735", "In 2.815 -1.061 1.061", "In 2.816 1.061 -1.061", "As -2.085 -0.038 3.140", "As -2.085 3.140 -0.038", "As -2.085 0.038 -3.140", "As -2.085 -3.140 0.038", "As 1.264 -2.787 2.787", "As 1.264 2.787 -2.787"], "other_forms": [{"energy_over_it_eV": 0.31, "site": "As site, beside 4 In", "point_group": "3m", "keeps_the_site's_symmetry": false, "dopant's_move_ang": 1.19, "bonds_ang": ["In 2.739", "In 2.739", "In 2.739", "In 3.247"]}, {"energy_over_it_eV": 0.62, "site": "As site, beside 4 In", "point_group": "-43m", "keeps_the_site's_symmetry": true, "dopant's_move_ang": 0.0, "bonds_ang": ["In 2.802", "In 2.802", "In 2.802", "In 2.802"]}], "notes": ["Here the host is distorted throughout the cell, which changes its bands too."]}, "lattice_strain": {"method": "r²SCAN in VASP 6.6.1 (our patched build): the doped cell's stress, less the undoped cell's and corrected for the plane waves' cutoff and the forces left on its atoms, over the host's stiffness. This is the strain that would free the cell, to first order, averaged over the dopant's orientations. It includes the free carriers' own effect. The bands below are at the undoped lattice, and the gap's further change is the undoped host's under this strain, in r²SCAN.", "known_error": "Against measured lattices, for 17 dopants in Si, Ge, diamond, GaAs, GaSb and two oxides, the median error in the strain over the dopants' density was 0.25 Å³, or 9%, with every sign right, which passed our check. In those oxides, Nb's in SrTiO₃ was 1% too large, and Sn's in In₂O₃ 37% too small. It has no layered host.", "mean_linear_strain_percent": -0.083, "linear_strain_over_the_dopants'_density_ang3": -0.75, "gap's_further_change_eV": 0.014}, "bands": {"method": "Each method is a self-consistent run in VASP 6.6.1 (our patched build) on the structure above, with a Gaussian smearing of 0.08 eV and no spin–orbit coupling. Our own script unfolds its orbitals by projecting them on the host's Bloch states. A doped cell's band edge is where most of the weight of the host's edge state has gone, so the dopant's own states may lie in the gap beyond it. Where the dopant splits degenerate states, an edge or valley is the mean of those that fold onto one k-point of the cell. Changes are from the same cell with no dopant, and an edge's own shift is against the mean potential at the cores of the host's atoms beyond the dopant's neighbours. A share on an atom is that of the weight within all the atoms' spheres. Carriers count as free where over half of their orbital (or 35%, if that gives a whole number of them) lies on the host's few states nearest the edge, or nearly all on its nearest dozen, and the edge itself holds some. Two filled orbitals that share one such state evenly count as one. The plane waves reach 330 eV, with the PAW files As_GW, Cl_GW and In_d_GW. Levels are from the doped cell's valence edge, and their ranges are over the k-points that were run. The dopant's own are the states with over a quarter of their weight on it, within the energies that were looked at. For these levels, an edge that isn't well defined is taken as the undoped cell's, aligned by the potential at the cores, or, in a cell with no free carriers or partly filled band, as its lowest empty level, if that is higher.", "known_error": "Which of a dopant's carriers are bound, and its own levels, weren't checked against measurements, and one dopant in a cell can't be a mixture of charge states. Mo on 6.25% of In₂O₃'s In sites has no free electrons here in HSE06, though measured Mo-doped films have 2 to 5×10²⁰ cm⁻³. In our tests on F in ZnO and Al in Si, a cutoff of 620 eV with finer grids moved the meta-GGAs' change of gap, Fermi level and mass by at most 1%. For Al in 54 atoms of Si, a finer k-mesh moved HSE06's by 3%, 1% and under 1%. The array's shape matters. For 147 dopants in two shapes of cell, scaled to one concentration, r²SCAN's change of gap differed by a median of 0.012 eV (28% of it), and for one in ten by over 0.04 eV, or more than its own size. ", "HSE06, a screened hybrid": {"k_mesh": "2×2×2, shifted off Γ", "spin": "It was run without spin.", "outcome": "It gives no free carriers.", "undoped_gap_eV": 0.377, "conduction_edge": {"note": "It isn't well defined, since the dopant spreads its weight over levels that lie well apart.", "split_between": [{"shift_eV": -1.003, "weight_percent": 21}, {"shift_eV": 0.497, "weight_percent": 55}]}, "valence_edge": {"shift_eV": -0.129, "weight_kept_percent": 79, "on_the_dopant_percent": 1.1, "split_between": [{"shift_eV": -0.215, "weight_percent": 51}, {"shift_eV": 0.033, "weight_percent": 27}]}, "gap_between_the_cell's_filled_and_empty_bands_at_the_k_points_run_eV": 0.841}, "r²SCAN, a meta-GGA": {"k_mesh": "6×6×6, shifted off Γ", "spin": "It was run without spin.", "outcome": "It gives no free carriers.", "conduction_edge": {"note": "It isn't well defined, since the dopant spreads its weight over levels that lie well apart.", "split_between": [{"shift_eV": -1.943, "weight_percent": 7}, {"shift_eV": -0.749, "weight_percent": 23}, {"shift_eV": -0.118, "weight_percent": 8}, {"shift_eV": 0.524, "weight_percent": 49}]}, "valence_edge": {"shift_eV": -0.135, "weight_kept_percent": 77, "on_the_dopant_percent": 1.1, "split_between": [{"shift_eV": -0.211, "weight_percent": 51}, {"shift_eV": 0.01, "weight_percent": 27}]}, "gap_between_the_cell's_filled_and_empty_bands_at_the_k_points_run_eV": 0.612}, "TASK, a meta-GGA made for band gaps": {"k_mesh": "6×6×6, shifted off Γ", "spin": "It was run without spin.", "outcome": "It gives no free carriers.", "conduction_edge": {"note": "It isn't well defined, since the dopant spreads its weight over levels that lie well apart.", "split_between": [{"shift_eV": -1.204, "weight_percent": 18}, {"shift_eV": 0.425, "weight_percent": 62}]}, "valence_edge": {"shift_eV": -0.12, "weight_kept_percent": 79, "on_the_dopant_percent": 1.1, "split_between": [{"shift_eV": -0.215, "weight_percent": 51}, {"shift_eV": 0.058, "weight_percent": 28}]}, "gap_between_the_cell's_filled_and_empty_bands_at_the_k_points_run_eV": 1.0, "impurity_bands_in_the_gap": [{"mean_eV": 0.07, "range_eV": [-0.16, 0.2], "filled_percent": 100, "on_the_dopant_percent": 7, "on_its_neighbours_percent": 30, "can_hold_electrons": 2}], "energies_looked_at_eV": [-1.0, 4.7]}, "LAK, a meta-GGA made for gaps and bonding": {"k_mesh": "6×6×6, shifted off Γ", "spin": "It was run without spin.", "outcome": "It gives no free carriers.", "conduction_edge": {"note": "It isn't well defined, since the dopant spreads its weight over levels that lie well apart.", "split_between": [{"shift_eV": -1.11, "weight_percent": 20}, {"shift_eV": 0.383, "weight_percent": 58}]}, "valence_edge": {"shift_eV": -0.112, "weight_kept_percent": 79, "on_the_dopant_percent": 1.1, "split_between": [{"shift_eV": -0.2, "weight_percent": 51}, {"shift_eV": 0.053, "weight_percent": 27}]}, "gap_between_the_cell's_filled_and_empty_bands_at_the_k_points_run_eV": 0.891, "impurity_bands_in_the_gap": [{"mean_eV": 0.1, "range_eV": [-0.12, 0.19], "filled_percent": 100, "on_the_dopant_percent": 7, "on_its_neighbours_percent": 33, "can_hold_electrons": 2}], "energies_looked_at_eV": [-1.0, 4.6]}}, "run_times": ["PBEsol relaxation of a doped cell in VASP, 12 runs (32 to 64 atoms): 101 to 446 s each on 8 vCPUs (AMD EPYC, Intel Xeon).", "r²SCAN relaxation of a doped cell in VASP, 4 runs (64 atoms): 602 to 1,625 s each on 32 vCPUs (AMD EPYC, Intel Xeon).", "r²SCAN relaxation of a doped cell in VASP, 8 runs (32 atoms): 314 to 2,010 s each on 16 vCPUs (AMD EPYC, Intel Xeon).", "r²SCAN relaxation of a doped cell in VASP (32 atoms): 873 s on 8 vCPUs (Intel Xeon).", "r²SCAN bands of the doped cell in VASP (32 atoms): 704 s on 32 vCPUs (Intel Xeon).", "r²SCAN stress of the doped cell in VASP (32 atoms): 1,210 s on 32 vCPUs (Intel Xeon).", "r²SCAN stress of the undoped cell in VASP (32 atoms): 982 s on 16 vCPUs (AMD EPYC).", "r²SCAN bands of the undoped cell in VASP (32 atoms): 866 s on 16 vCPUs (AMD EPYC).", "TASK bands of the doped cell in VASP (32 atoms): 715 s on 32 vCPUs (Intel Xeon).", "TASK bands of the undoped cell in VASP (32 atoms): 828 s on 16 vCPUs (AMD EPYC).", "LAK bands of the doped cell in VASP (32 atoms): 887 s on 32 vCPUs (AMD EPYC).", "LAK bands of the undoped cell in VASP (32 atoms): 733 s on 16 vCPUs (AMD EPYC).", "HSE06 bands of the doped cell in VASP (32 atoms): 2,178 s on 32 vCPUs (Intel Xeon).", "HSE06 bands of the undoped cell in VASP (32 atoms): 1,824 s on 32 vCPUs (AMD EPYC)."]}